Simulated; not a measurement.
{"formula": "SnBrCl", "space_group": "Pnma", "property": "dielectric response", "method": {"name": "r²SCAN perturbation theory for the field, and r²SCAN+rVV10 finite displacements for the vibrations, at 0 K", "program": "dft", "known_error": "In our tests against measurements, in r²SCAN, electronic permittivities of main-group and closed-shell compounds were typically 4% too high (65 crystals), and static ones over 40 were from 6 to 130% too high, the largest worst (8, mostly measured at room temperature)."}, "notes": ["The indices and the reflectance, at normal incidence, hold well below the gap and above the vibrations, and the polarisability is by Clausius and Mossotti's relation. A single permittivity is a mean over directions, and the single index and the reflectance follow from the mean electronic permittivity. The principal indices are listed lowest first, and the birefringence is their spread.", "Tensors have x along a and y in the plane of a and b, and a Born tensor is that of the atom at its site's listed position, with a row for each direction of the field.", "The listed frequencies are harmonic, at Γ and transverse, with each degenerate set given once. Stability away from Γ wasn't calculated.", "The values leave out spin–orbit coupling.", "The remaining notes are on the crystal's structure and ground state.", "The gap of a halide in r²SCAN+rVV10 is typically 25 to 35% too narrow, by our tests."], "values": {"static_permittivity": 40.0, "electronic_permittivity": 5.16, "ionic_permittivity": 34.9, "refractive_index": 2.27, "principal_refractive_indices": [2.176, 2.214, 2.42], "birefringence": 0.244, "reflectance_below_the_gap": 0.151, "electronic_polarisability_Å3_per_formula_unit": 11.8, "static_permittivity_tensor": [[11.6, 0, 0], [0, 83.2, 0], [0, 0, 25.3]], "electronic_permittivity_tensor": [[4.73, 0, 0], [0, 5.86, 0], [0, 0, 4.9]], "born_charges_e": [{"site": "Sn", "mean": 3.51, "tensor": [[2.89, 0, 0.32], [0, 4.28, 0], [0.86, 0, 3.35]]}, {"site": "Br", "mean": -1.67, "tensor": [[-1.23, 0, 0.55], [0, -2.67, 0], [0.57, 0, -1.12]]}, {"site": "Cl", "mean": -1.83, "tensor": [[-1.66, 0, 0.09], [0, -1.62, 0], [0.6, 0, -2.23]]}], "infrared_active_frequencies_cm-1": [45, 48, 52, 71, 81, 129, 131, 132, 142, 160, 221, 222], "permittivity_that_each_adds": [0.76, 25.8, 4.69, 0.11, 0.71, 0.04, 1.54, 0.0, 0.36, 0.55, 0.11, 0.26], "other_optical_frequencies_cm-1": [24, 29, 32, 36, 59, 64, 65, 76, 88, 90, 98, 118, 123, 133, 147, 149, 150, 152, 173, 204, 216], "highest_polar_longitudinal_frequency_cm-1": 248}, "structure": {"cell": {"a": 8.3, "b": 4.18, "c": 9.817}, "sites": [["Sn", "4c", 0.1406, 0.25, 0.162], ["Br", "4c", -0.0038, 0.25, 0.6736], ["Cl", "4c", 0.3489, 0.25, 0.445]], "relaxed_in": "r²SCAN+rVV10", "starting_structure": "a calculated one from the Materials Cloud three-dimensional crystals database, as copied in the data set Massive Atomic Diversity"}, "ground_state": {"method": "r²SCAN+rVV10", "program": "dft", "energy_above_hull_meV_per_atom": 0, "magnetic_order": "none"}, "notes_on_the_results": {"notes": ["Of the 34.9 that the ions add to the mean permittivity, 25.8 comes from the vibration at 48 cm⁻¹ (kinetic energy 49% Sn, 35% Br and 16% Cl) and 4.69 from that at 52 cm⁻¹ (71% Sn, 16% Cl and 13% Br). The lowest vibration that adds 0.1 or more is at 45 cm⁻¹ (54% Sn and 36% Br), and adds 0.76. The polar vibrations' mean frequency, weighted by what each adds and taken over inverse squares, is 51 cm⁻¹.", "The lowest optical vibration's kinetic energy is 96% Sn, and the highest one's 87% Cl and 11% Sn.", "The structure's symmetry forbids piezoelectricity."]}, "run_times": {"this_property": ["r²SCAN+rVV10 finite-difference Γ-point phonons with their ground state (12 atoms, 60 k-points): 58 s on 16 vCPUs (AMD EPYC).", "r²SCAN DFPT permittivity and Born charges with their ground state (12 atoms, 60 k-points, further k-points of its own for the field's response): 76 s on 4 vCPUs (Intel Xeon Platinum 8488C).", "Together these used 21 vCPU-minutes."]}}